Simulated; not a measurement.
{"formula": "BiHfTaO6", "space_group": "P-31c", "property": "refractive index and optical absorption", "method": {"name": "r²SCAN with spin–orbit coupling, by independent particles, with the shift that would give HSE06's gap without the coupling, and without excitons, local fields or phonons", "program": "dft", "known_error": "In our tests it missed 15 measured gaps of compounds of Tl, Pb or Bi by 0.4 eV on average, mostly too low, and eight refractive indices were 4% too high."}, "notes": ["Each transition is smeared by 0.1 eV, which limits how well an onset is placed.", "The onsets share the error of HSE06's gap. In our tests on 25 oxides of early transition metals to which it gave 2 to 4 eV, HSE06 missed the measured gap, mostly an edge of absorption, by 0.4 eV on average, and was usually too wide.", "The remaining notes are on the crystal's structure and ground state.", "With spin–orbit coupling a gap in r²SCAN is usually too narrow, so it needn't be nearer the real one than the gap without."], "values": {"refractive_index_at_long_wavelengths": 2.25, "electronic_permittivity": 5.07, "refractive_index_at_589_nm": 2.34, "refractive_index_at_589_nm_by_polarisation": {"across c": 2.36, "along c": 2.32}, "birefringence_at_long_wavelengths": 0.048, "birefringence_at_589_nm": 0.039, "abbe_number": 18, "onset_of_direct_absorption_at_1_per_μm_eV": 3.39, "onset_above_band_gap_eV": 0.4, "onset_of_direct_absorption_at_10_per_μm_eV": 4.11, "direct_absorption_at_589_nm_per_μm": 0, "efficiency_of_an_ideal_solar_cell_0.5_μm_thick_by_direct_absorption_percent": 1.5}, "structure": {"cell": {"a": 5.396, "c": 9.802}, "sites": [["Bi", "2b", 0, 0, 0], ["Hf", "2c", "1/3", "2/3", 0.25], ["Ta", "2d", "2/3", "1/3", 0.25], ["O", "12i", 0.0123, 0.3704, 0.6392]], "relaxed_in": "r²SCAN", "starting_structure": "a calculated one from the Alexandria database"}, "ground_state": {"method": "r²SCAN", "program": "dft", "energy_above_hull_meV_per_atom": 70, "magnetic_order": "none"}, "notes_on_the_results": {"notes": ["Every transition is moved up by 0.76 eV, which without the coupling would make the least direct gap 4.13 eV, as in HSE06. The coupling narrows r²SCAN's least direct gap by 0.84 eV, to 2.53 eV, which the shift makes 3.29 eV. It narrows r²SCAN's band gap by 0.56 eV, and the same change turns the 3.55 eV in HSE06 into 2.99 eV.", "The polarisations' onsets lie close together: their spread, from where one reaches 1 per μm to where all do, is 0.03 eV.", "Up to 10 eV, the mean ε₂, smoothed by 0.1 eV, has peaks of 4.4 at 4.4 eV, 5.9 at 5.5 eV, 6.4 at 7.0 eV and 6.3 at 7.9 eV.", "Sunlight (AM1.5G) offers 1.9 mA/cm² above the band gap of 2.99 eV, of which a film 500 nm thick on a mirror, with no reflection at its front, absorbs 0.6 by direct transitions. With only the radiative loss of a perfect absorber with that gap, a film's efficiency would be 1.5%. With so indirect a gap a real film also absorbs with a phonon's help, as silicon does, and could be far more efficient.", "Without the coupling, by the same functional and shift, absorption would reach 1 per μm at 4.20 eV, which is 0.65 eV above its band gap of 3.55 eV; the spread between polarisations would be 0.19 eV; the index at 589 nm would be 2.28; the Abbe number would be 23.4; a film's efficiency would be 0.0%.", "The remaining notes are on the crystal's structure and ground state.", "Without spin–orbit coupling, a wide gap in r²SCAN of an oxide of Bi is typically within about 10% of the measured edge of absorption."]}, "run_times": {"this_property": ["r²SCAN single point (18 atoms, 48 k-points): 7 s on 4 vCPUs (AMD EPYC).", "HSE06 single point (18 atoms, 48 k-points): 18 s on 16 vCPUs (AMD EPYC).", "r²SCAN+SOC single point with band energies (18 atoms, 48 k-points, with a search for the band edges over many further k-points): 19 s on 16 vCPUs (AMD EPYC).", "r²SCAN+SOC single point with independent-particle optics (18 atoms, 75 k-points, 4,800-point k-mesh for the optics, 148 empty bands): 56 min on 32 vCPUs (AMD EPYC).", "r²SCAN single point with independent-particle optics (18 atoms, 75 k-points, 4,800-point k-mesh for the optics, 74 empty bands): 3.9 min on 16 vCPUs (AMD EPYC).", "r²SCAN single point with independent-particle optics (18 atoms, 75 k-points, 74 empty bands, k·p interpolation between the k-points): 7.0 min on 4 vCPUs (AMD EPYC).", "Together these used 31 vCPU-hours."]}}